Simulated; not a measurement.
{"formula": "AgPdO2", "space_group": "C2/m", "property": "band gap under pressure", "method": {"name": "r²SCAN, from cells of slightly less and more volume with the shape and atoms relaxed, at 0 K", "program": "dft", "known_error": "In our tests of r²SCAN on nine mostly stiff crystals without moments, the gap's dE/d ln V was on average 1.0 eV from the measured one and its dE/dP 7 meV per GPa, though a soft crystal's error per GPa can be many times that."}, "notes": ["The remaining notes are on the crystal's structure and ground state.", "r²SCAN puts Cu's and Ag's filled d levels too high, so such a compound's gap is typically 0.8 to 1.5 eV too narrow, and can close."], "values": {"gap_slope_with_pressure_meV_per_GPa": -46.4, "gap_slope_with_log_volume_eV": 2.19, "least_direct_gap_slope_with_log_volume_eV": -1.0, "hydrostatic_bulk_modulus_GPa": 47.2}, "structure": {"cell": {"a": 13.091, "b": 3.027, "c": 6.171, "beta": 117.21}, "sites": [["Ag", "4i", 0.2273, 0, 0.7821], ["Pd", "2a", 0, 0, 0], ["Pd", "2d", 0, 0.5, 0.5], ["O", "4i", 0.0545, 0, 0.7426], ["O", "4i", 0.3935, 0, 0.8225]], "relaxed_in": "r²SCAN", "starting_structure": "a calculated one from the Alexandria database"}, "ground_state": {"method": "r²SCAN", "program": "dft", "energy_above_hull_meV_per_atom": 31, "band_gap_eV": 0.43, "magnetic_order": "none"}, "notes_on_the_results": {"notes": ["With 2% less and more volume (steps of 0.02 in ln V), and the shape and atoms relaxed, the pressure changes by +0.82 and −1.07 GPa, which is a bulk modulus of 47.2 GPa. Each 1% of volume changes a by −0.41%, b by 0.12% and c by 0.30%, and the angles too.", "The r²SCAN gap changes by −43 meV when squeezed and by +45 meV when stretched, so dE/d ln V is 2.19 eV and dE/dP is −46.4 meV per GPa.", "The least direct gap changes by +21 meV when squeezed and by −19 meV when stretched, so its dE/d ln V is −1.00 eV and its dE/dP is 21.3 meV per GPa.", "The remaining notes are on the crystal's structure and ground state.", "The crystal lies 31 meV per atom above another structure of this formula, one from the Materials Project in space group P2/m."]}, "run_times": {"this_property": ["r²SCAN relaxation in a fixed cell, 9 runs (8 atoms, 384 k-points): from 9 s (4 steps) to 15 s (3 steps) on 16 vCPUs, summing to 1.8 min.", "r²SCAN single point with band energies, 3 runs (8 atoms, 200 k-points): from 16 s (bands at 66 k-points) to 17 s (bands at 87 k-points) on 4 vCPUs (Intel Xeon), summing to 50 s.", "Together these used 32 vCPU-minutes."]}}